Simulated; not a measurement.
{"formula": "VPt5P", "space_group": "P4/mmm", "property": "magnetocrystalline anisotropy and orbital moments", "method": {"name": "r²SCAN with spin–orbit coupling, in the projected form, by second variation, summed by tetrahedra", "program": "dft", "known_error": "On 20 ferromagnetic metals in our tests, given their measured structures and orders, it had the measured easy direction for 16 and the anisotropy constant within a factor of two for 10, but another order can reverse its sign. r²SCAN has no unique form for spins that can tilt. On 60 random magnets with small cells, in the DFT code but with smearing, older PAW data and coarser k-meshes, the spin–orbit part in its multicollinear form, which we trust less, differed from the projected form's by a median of 21%, and had the other sign for 6. In the projected form, second variation came within 10% of self-consistent runs for 56 of the 58 of those that had both."}, "notes": ["With so heavy an element, second variation can be a third off a self-consistent result.", "The anisotropy is for 0 K, and includes the dipolar energy. We haven't tested the orbital moments against measurements.", "An element's sites are numbered as they come in the structure.", "The remaining notes are on the crystal's structure and ground state.", "r²SCAN can give a metal moments that are too large, or that the real one lacks, and can choose the wrong order."], "structure": {"cell": {"a": 3.919, "c": 6.876}, "sites": [["V", "1a", 0, 0, 0], ["Pt", "1c", 0.5, 0.5, 0], ["Pt", "4i", 0, 0.5, 0.2886], ["P", "1d", 0.5, 0.5, 0.5]], "relaxed_in": "r²SCAN", "starting_structure": "a calculated one from the Alexandria database"}, "values": {"anisotropy_constant_MJ_per_m3": -3.7, "anisotropy_energy_meV_per_magnetic_atom": -2.4, "easy_plane_at_right_angles_to": "c", "direction_is_clear_of_the_k_point_error": true, "field_that_turns_it_out_of_the_plane_T": 40, "spin_magnetisation_T": 0.23, "orbital_moments_μB": {"spins along c": {"V": 0.101, "Pt1": -0.035, "Pt2": -0.012}, "spins along a": {"V": 0.108, "Pt1": -0.025, "Pt2": -0.018}}}, "ground_state": {"method": "r²SCAN", "program": "dft", "energy_above_hull_meV_per_atom": 0, "magnetic_order": "ferromagnetic"}, "notes_on_the_results": {"notes": ["Spin–orbit coupling is added to the collinear state by second variation. In r²SCAN the spin moments within atomic spheres are V 1.90 μB.", "The spins lie in the plane at right angles to c. Along c they cost 2.44 meV per magnetic atom more, so K = −3.70 MJ/m³, to within about 0.36 from the k-points and how they are summed. Within the plane, a is easier than [110] by 0.43 meV per magnetic atom.", "In meV per magnetic atom, the energy along a less that along c is made of −1.94 from spin–orbit coupling in second variation with smearing, −0.48 from removing the smearing and −0.01 from the dipolar fields between the atoms (without a sample's shape). Half the change in each element's spin–orbit energy is V +0.10, Pt −1.88, P −0.01. That splits what two elements cause together equally between them, and would add up to the first part if second order were exact.", "Orbital moments are means over a site's atoms, projected on orthogonalised (Löwdin) atomic orbitals, in second variation, and positive where parallel to the atom's spin.", "As a magnet it has no easy axis, and so no magnetic hardness.", "The dipolar part is summed over the spin density of the run without spin–orbit coupling. It leaves out each atom's field on itself, taking an atom to be all the points that lie nearest to it.", "In its projected form, r²SCAN sees the spin density only along the direction that is being tested, so a tilt of the spins away from that direction has no exchange field.", "The finest k-mesh has 11,664 points. The directions' energies are summed on it by tetrahedra, which have no smearing but converge more slowly with the k-mesh. The density, the spin and orbital moments and the elements' shares have a Gaussian smearing of 0.1 eV. The PAW data and the cutoff, of 627 eV, are the defaults of the DFT code."]}, "run_times": {"this_property": ["r²SCAN single point (7 atoms, 432 k-points, spin-polarised): 41 s on 4 vCPUs (Intel Xeon).", "NumPy and SciPy, dipolar sum over the spin density: 6 s on 4 vCPUs (Intel Xeon).", "r²SCAN single point with force-theorem magnetic anisotropy, continued from the converged state, 2 runs (7 atoms, 432 k-points, spin-polarised): 6.2 min (3,456-point k-mesh for the non-self-consistent bands) and 13 min (11,664-point k-mesh for the non-self-consistent bands) on 4 vCPUs (Intel Xeon).", "Together these used 80 vCPU-minutes."]}}